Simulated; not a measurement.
{"formula": "HgRh2Se4", "space_group": "Fd-3m", "property": "point defect", "of": {"defect": "N on Se's site"}, "method": {"name": "HSE06 supercell at one k-point, with the atoms held where r²SCAN left them after a search in PBEsol, and corrected for its size", "program": "VASP 6.6.1, with our DFT code for the band gap and the permittivities, our DFT code for the step to the valence-band top, and pydefect 0.10.1 for the correction", "known_error": "Only two deep acceptors' levels were checked, which were 0.06 and 0.13 eV deeper than measured. Any check of this hybrid's levels against measurement, here or in the notes, used r²SCAN's step from the supercell's highest filled level to the valence-band top. None was repeated with the hybrid's own step, which is used here. That step is calculated in our DFT code, and is taken to be the same in VASP."}, "notes": ["This method has missed carriers that trap themselves on low-spin Co in its oxides, so it may miss one on Rh here, and a level near a band edge may in truth be deeper.", "Only the nearest neighbours are listed, so longer bonds may be left out."], "caution": "Some of these results are doubtful; see the notes after them.", "values": {"host_band_gap_eV": 0.95, "stable_charges": [1, -1], "further_charges_may_be_stable": true, "transition_levels": [{"charges": "+1/-1", "above_valence_band_eV": null, "below_conduction_band_eV": null}]}, "structure": {"origin_choice": 2, "cell": {"a": 10.717}, "sites": [["Hg", "8a", 0.125, 0.125, 0.125], ["Rh", "16d", 0.5, 0.5, 0.5], ["Se", "32e", 0.268, 0.268, 0.268]], "relaxed_in": "r²SCAN", "starting_structure": "a calculated one, made by putting other elements into a structure from the Materials Project or the Crystallography Open Database and relaxing it with the learned potential PET-OMat"}, "ground_state": {"method": "r²SCAN", "program": "our DFT code", "energy_above_hull_meV_per_atom": 2, "magnetic_order": "none"}, "notes_on_the_results": {"notes": ["Charges from +1 to −1 were calculated, in a supercell of 56 atoms whose images lie 10.7 Å apart. There, at one mean-value k-point, away from Γ, VASP relaxed nine defect structures with PBEsol, and then, with r²SCAN, the best at each charge that the defect held. A relaxation stops, often at its first step in the second functional, once it is predicted to gain under 4 meV more in the first or 8 meV in the second, and that gain is counted. One that runs out of steps may have up to 50 meV left. The size correction (after Kumagai and Oba) uses a static permittivity of 19.0, from our DFT code's perturbation theory with r²SCAN. That functional gives this crystal a direct gap of only 0.50 eV, so the permittivity is a rough one, from a coarse k-mesh that avoids the points of high symmetry.", "VASP then ran HSE06 on three of the defect's structures and on the perfect cell, with the atoms held. Those are the states that were stable in r²SCAN or might become so, and the hybrid hasn't tested any other charge. The valence-band top is the perfect cell's highest level, moved by HSE06's own step from its k-point to the true top, and the gap of 1.0 eV is HSE06's by our DFT code. These values leave out spin–orbit coupling, which narrows the ground state's gap by 0.09 eV. The step from the perfect cell's highest filled level to the valence-band top is 0.05 eV, by two HSE06 runs in our DFT code on r²SCAN's structures: the perfect supercell at its one k-point, and the crystal's own cell on a k-mesh. Having only one k-point shifts that level, usually downwards through the exact exchange, and counting the step from it cancels that error.", "As the Fermi level rises through the gap, the defect's charge goes from +1 to −1. A charge between +1 and −1 may be stable too.", "At a charge of −1, it has 1 Hg at 2.18 Å and 3 Rh at 2.19 Å, where Se had 3 Rh at 2.50 Å and 1 Hg at 2.65 Å, and lies 0.4 Å off the site, and one Hg atom has moved 0.9 Å towards the defect's site. At a charge of +1, it has 3 Rh at 2.01 Å, where Se had 3 Rh at 2.50 Å and 1 Hg at 2.65 Å (of which 1 Hg is now 3.69 Å away), and lies 0.6 Å off the site.", "With two or more holes, this defect may have a lower structure than the search found, since the atoms around it can then bond or move in more ways than were tried. So the values that this is likeliest to change aren't given, and the others are for the structures that were found.", "The remaining notes are on the crystal's structure and ground state.", "In r²SCAN, a gap as narrow as this crystal's is often half the real one, or less."]}, "run_times": {"this_property": ["Our DFT code, r²SCAN single point (14 atoms, 3×3×3 k-mesh): 9 s on 4 vCPUs (Intel Xeon).", "Our DFT code, HSE06 single point with band energies (14 atoms, 4×4×4 k-mesh, bands at 2 k-points): 2.0 min on 16 vCPUs (Intel Xeon).", "Our DFT code, HSE06 single point (14 atoms, 4×4×4 k-mesh): 22 s on 16 vCPUs (AMD EPYC).", "Our DFT code, r²SCAN single point with band energies (14 atoms, 4×4×4 k-mesh, bands at 4 k-points): 17 s on 4 vCPUs (Intel Xeon).", "Our DFT code, r²SCAN DFPT permittivity and Born charges with their ground state (14 atoms, 3×3×3 k-mesh): 8.6 min on 4 vCPUs (Intel Xeon).", "Our DFT code, r²SCAN DFPT Γ-point phonons with their ground state (14 atoms, 3×3×3 k-mesh): 14 min on 16 vCPUs (Intel Xeon).", "pydefect, finite-size charge corrections, 10 runs: 2 to 3 s each on 4 vCPUs, summing to 22 s.", "Our DFT code, HSE06 single point of the perfect supercell for the step to the valence-band top (56 atoms, 1 k-point): 42 s on 16 vCPUs (Intel Xeon).", "Our DFT code, HSE06 single point with band edges for the step to the valence-band top (14 atoms, 80 k-points): 1.8 min on 16 vCPUs (Intel Xeon).", "Its runs, timed or not, include those on the perfect crystal, and the semilocal search for the defect's structures."]}}